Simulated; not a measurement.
{"material": "amorphous SiO₂/largely crystalline HfO₂ with an oxide layer of 75% Sr and 25% Pr", "family": "dipole layers between amorphous silica and largely crystalline hafnia", "design": {"dopant": "Sr", "codopant": "Pr", "share": 25}, "added_cations_1e14_per_cm2": {"Pr": 1.81, "Sr": 5.44}, "method": "Learned potentials made this structure. NEP89 quenched the two films, and PET-MAD relaxed them, and then, with every mass set to 25 u, melted the middle of the stack at 5000 K, held it at 3200 K for 4.5 ps, cooled it to 1400 K in 9 ps and then to 100 K, and relaxed it. r²SCAN in our DFT code at 500 eV (PAW, Γ point, dipole correction) then relaxed it for up to 12 steps, towards 0.12 eV/Å. Atoms tagged 0 stayed where the potentials put them, and those tagged 2 moved as one body. The undoped stacks' and crystalline oxides' values were calculated beforehand in our DFT code, with the same PAW files. A threshold shift is the vacuum step of a blank, which is the same stack with a layer of HfO₂, less this stack's. The learned potential is poor for open 4f shells, so it melted La in place of Pr, and only the DFT relaxation tells the two apart. There Pr is trivalent, with its 4f electrons held in the core, so their levels are left out of the gap.", "check_against_measurements": "This method missed its check: for six elements, differences between mean shifts were 0.32 V off, where 0.25 was allowed and predicting no change gives 0.44. That supports a large change's direction, and not its size. The other quantities are unchecked. No measured shift was compared for Pr. Measured with Sr alone, in other stacks: the most negative of five caps of unknown dose (Kirsch et al., Applied Physics Letters, 2008), whose shifts were 0.25 to 0.6 V in size (Sivasubramani et al., VLSI Symposium 2007).", "limits": "There is no silicon channel, gate metal or fixed charge, and the layer was put at the interface by hand. The potentials have no explicit long-range electrostatics. PET-MAD's energies favour large dipoles more than r²SCAN's do, so it probably exaggerates differences between layers. The slab's free faces can set its gap. The melt's height is fixed by an assumed volume for each oxide, which the added thickness mostly repeats.", "note": "This is one small glass. Its step scatters from glass to glass by 0.6 to 1.2 V, depending on the layer, so only the mean of many is a prediction. A state's shares are as our DFT code divides it among the atoms, and another division would give other shares.", "caution": "Some of these results are doubtful; see the notes after them.", "zero_of_the_shifts": "The blank only adds HfO₂ to HfO₂, which should shift nothing, yet its vacuum step lies 0.26 ± 0.05 V from that of the stack with no layer, for an unknown cause. So the zero of these shifts is unsure by about that much, and those from the blank were mostly more negative than the measured ones.", "threshold_shift_of_all_cells_V": {"mean": -0.888, "standard_error": 0.077, "cells": 127, "mean_from_the_stack_with_no_layer": -0.621}, "r2SCAN": {"vacuum_step_hafnia_less_silica_eV": 0.713, "slab_gap_eV": 3.768, "highest_filled_state_shares": {"O": 0.94, "Si": 0.0, "Hf": 0.05, "Sr": 0.0, "Pr": 0.0}, "lowest_empty_state_shares": {"O": 0.64, "Si": 0.13, "Hf": 0.03, "Sr": 0.2, "Pr": 0.01}, "threshold_shift_V": -1.167, "largest_force_left_eV_per_angstrom": 0.082, "dopants": {"Pr": {"effective_coordination_number": 4.88, "oxygen_bond_angstrom": 2.365, "share_of_its_oxygens_on_Si": 0.36, "share_of_its_oxygens_on_Hf": 0.73}, "Sr": {"effective_coordination_number": 4.7, "oxygen_bond_angstrom": 2.519, "share_of_its_oxygens_on_Si": 0.88, "share_of_its_oxygens_on_Hf": 0.44}}, "Si_O_Si_bridges": 37, "oxygens_on_one_Si": 22, "O_O_bonds": 0}, "structure_from_the_learned_potentials": {"cell_angstrom": [10.5, 10.5, 30.0], "elements": "O O Si Si Si O O O Si O O Si O O Si O Si O Si Si O O O O O Si O Si O O O O Si O Si Si O O Si O O O O Si O O O O O O Si O O Si O O O O O O Si O Si O Si Si O O O Si Si O O O O O O O Hf O O Hf O Hf O Hf Hf O Hf O Hf Hf O O Hf O O O Hf O O O O O O Hf O O Hf O O Hf O O Hf O Hf O Hf O Hf Hf Hf O Hf O Hf O O O Hf O O O O O O O O O Hf O O Hf Sr O Pr O O O Sr Sr Pr Sr Sr O O O O O Sr", "tags": "11100011100110011011101000011110000000100010011110101111001111101011100022111121112122111221121122212221122111211111211112212211121212112211111211111111111111111", "positions_angstrom": [[1.861, 10.369, 10.708], [10.332, 1.248, 9.558], [8.271, 6.171, 16.277], [5.177, 0.056, 7.214], [10.236, 8.836, 7.6], [8.065, 0.122, 8.913], [8.685, 7.685, 16.936], [1.038, 8.203, 11.913], [7.509, 1.177, 16.315], [1.141, 4.42, 7.994], [4.697, 5.555, 6.034], [1.333, 10.393, 14.898], [5.202, 8.916, 14.821], [2.021, 5.082, 5.629], [1.091, 3.98, 6.427], [0.262, 9.257, 15.179], [7.754, 1.431, 12.078], [6.965, 6.523, 7.177], [9.364, 10.445, 9.855], [4.696, 3.993, 9.541], [1.201, 6.318, 9.864], [5.476, 10.496, 8.777], [8.078, 6.72, 9.607], [4.266, 1.364, 6.815], [8.49, 2.088, 7.185], [3.159, 6.142, 6.159], [2.283, 10.496, 5.844], [5.533, 1.105, 10.011], [9.457, 5.683, 15.287], [1.643, 2.557, 10.642], [5.16, 4.387, 11.063], [9.384, 10.019, 6.804], [2.674, 8.983, 6.357], [4.204, 9.258, 6.935], [2.622, 1.268, 6.827], [8.585, 3.684, 6.841], [8.774, 4.814, 8.021], [2.877, 6.382, 7.747], [1.477, 1.185, 9.851], [6.706, 0.15, 6.608], [2.934, 7.616, 5.476], [1.292, 8.655, 7.189], [1.678, 5.574, 12.342], [8.154, 0.487, 7.335], [1.854, 2.555, 6.249], [8.951, 10.434, 11.384], [3.19, 4.583, 9.596], [7.349, 7.462, 12.144], [4.81, 2.427, 9.341], [9.471, 7.399, 7.407], [3.788, 8.68, 15.638], [7.084, 4.106, 6.25], [7.675, 4.886, 11.493], [0.877, 6.63, 11.48], [6.554, 2.697, 12.69], [7.03, 1.604, 10.557], [10.009, 3.853, 5.994], [5.543, 4.683, 8.397], [3.014, 7.372, 15.245], [9.755, 6.339, 11.579], [8.158, 6.471, 11.223], [5.719, 4.944, 13.476], [2.037, 9.52, 12.078], [2.164, 1.002, 8.387], [6.363, 4.191, 12.175], [2.068, 5.464, 8.81], [1.471, 0.056, 13.262], [4.662, 0.756, 11.29], [3.502, 9.073, 12.505], [8.352, 6.4, 8.04], [6.032, 5.204, 6.924], [10.206, 9.215, 9.181], [9.309, 3.232, 22.88], [1.803, 10.092, 22.261], [9.804, 1.546, 20.824], [9.692, 3.196, 18.95], [8.026, 4.966, 17.338], [1.895, 1.538, 20.758], [3.246, 8.492, 22.71], [10.134, 6.5, 18.751], [7.668, 6.658, 19.499], [8.742, 4.99, 19.279], [9.888, 8.576, 24.524], [5.839, 3.606, 21.657], [1.834, 1.497, 24.186], [3.015, 1.456, 22.523], [5.323, 1.478, 19.144], [4.872, 5.488, 21.667], [5.342, 3.655, 15.051], [4.063, 3.274, 22.676], [8.62, 1.313, 22.675], [0.557, 10.398, 20.584], [0.084, 8.432, 20.345], [6.744, 4.648, 23.42], [5.886, 0.053, 21.749], [4.645, 1.566, 21.04], [9.7, 6.926, 22.639], [7.146, 7.639, 24.451], [5.871, 6.512, 23.499], [2.221, 7.04, 18.505], [9.814, 10.067, 22.384], [1.438, 3.448, 22.386], [1.915, 8.544, 24.34], [6.719, 2.01, 22.584], [4.074, 1.437, 17.582], [0.56, 6.818, 24.1], [1.657, 6.708, 22.401], [2.006, 10.184, 18.728], [6.239, 7.702, 20.435], [2.293, 4.893, 20.459], [1.826, 4.923, 24.409], [6.615, 8.542, 16.579], [10.218, 5.039, 20.838], [8.984, 1.67, 16.734], [8.656, 1.451, 18.948], [2.78, 8.124, 20.793], [8.654, 5.136, 22.641], [6.981, 8.867, 18.454], [2.166, 1.307, 17.534], [4.999, 9.718, 19.976], [1.116, 6.683, 20.264], [2.957, 5.069, 22.7], [0.446, 3.28, 24.08], [3.986, 2.606, 14.189], [8.316, 8.435, 23.046], [9.83, 1.315, 24.368], [3.498, 8.612, 18.987], [4.847, 7.062, 19.137], [7.693, 4.282, 20.895], [7.313, 10.229, 23.044], [0.879, 3.29, 20.321], [9.85, 5.106, 24.421], [1.148, 1.323, 15.695], [5.33, 8.284, 22.262], [7.319, 6.767, 22.053], [7.132, 1.088, 20.227], [3.876, 6.659, 23.761], [4.242, 10.416, 22.948], [9.676, 10.274, 18.863], [7.82, 8.938, 20.86], [8.886, 8.273, 19.07], [5.453, 3.431, 19.516], [4.484, 8.763, 17.123], [0.622, 10.165, 23.974], [9.857, 3.536, 10.544], [2.866, 10.048, 15.496], [3.937, 5.001, 18.633], [6.798, 2.285, 15.374], [7.449, 10.157, 15.748], [1.806, 2.978, 18.469], [4.958, 7.24, 13.13], [8.874, 9.084, 13.416], [4.91, 0.497, 13.482], [2.93, 3.603, 12.244], [0.783, 7.155, 16.345], [6.856, 6.737, 15.628], [6.842, 1.232, 17.792], [4.465, 4.498, 16.486], [7.164, 0.293, 13.071], [9.052, 2.346, 12.473], [9.614, 3.165, 14.96]]}, "structure_after_r2SCAN": {"cell_angstrom": [10.5, 10.5, 30.0], "elements": "O O Si Si Si O O O Si O O Si O O Si O Si O Si Si O O O O O Si O Si O O O O Si O Si Si O O Si O O O O Si O O O O O O Si O O Si O O O O O O Si O Si O Si Si O O O Si Si O O O O O O O Hf O O Hf O Hf O Hf Hf O Hf O Hf Hf O O Hf O O O Hf O O O O O O Hf O O Hf O O Hf O O Hf O Hf O Hf O Hf Hf Hf O Hf O Hf O O O Hf O O O O O O O O O Hf O O Hf Sr O Pr O O O Sr Sr Pr Sr Sr O O O O O Sr", "tags": "11100011100110011011101000011110000000100010011110101111001111101011100022111121112122111221121122212221122111211111211112212211121212112211111211111111111111111", "positions_angstrom": [[1.826, 10.224, 10.618], [10.332, 1.233, 9.629], [8.241, 5.582, 16.131], [5.177, 0.056, 7.214], [10.236, 8.836, 7.6], [8.065, 0.122, 8.913], [8.616, 7.087, 16.79], [1.07, 8.028, 11.885], [7.369, 0.557, 16.197], [1.141, 4.42, 7.994], [4.697, 5.555, 6.034], [1.283, 9.982, 14.78], [5.089, 8.428, 14.63], [2.021, 5.082, 5.629], [1.091, 3.98, 6.427], [0.188, 8.846, 14.939], [7.711, 1.288, 12.11], [6.965, 6.523, 7.177], [9.353, 10.426, 9.866], [4.688, 3.965, 9.521], [1.171, 6.332, 9.812], [5.476, 10.496, 8.777], [8.023, 6.694, 9.597], [4.266, 1.364, 6.815], [8.49, 2.088, 7.185], [3.159, 6.142, 6.159], [2.283, 10.496, 5.844], [5.484, 1.085, 10.039], [9.43, 5.21, 15.096], [1.722, 2.432, 10.703], [5.185, 4.306, 11.04], [9.384, 10.019, 6.804], [2.674, 8.983, 6.357], [4.204, 9.258, 6.935], [2.622, 1.268, 6.827], [8.585, 3.684, 6.841], [8.774, 4.814, 8.021], [2.877, 6.382, 7.747], [1.482, 1.11, 9.861], [6.706, 0.15, 6.608], [2.934, 7.616, 5.476], [1.292, 8.655, 7.189], [1.512, 5.275, 12.173], [8.154, 0.487, 7.335], [1.854, 2.555, 6.249], [8.907, 10.316, 11.378], [3.194, 4.591, 9.598], [7.219, 7.291, 12.111], [4.806, 2.404, 9.306], [9.471, 7.399, 7.407], [3.68, 8.144, 15.429], [7.084, 4.106, 6.25], [7.668, 4.757, 11.486], [0.814, 6.493, 11.429], [6.61, 2.596, 12.745], [6.983, 1.523, 10.597], [10.009, 3.853, 5.994], [5.543, 4.683, 8.397], [2.87, 6.907, 14.887], [9.687, 6.286, 11.541], [8.089, 6.351, 11.191], [5.568, 4.725, 13.446], [2.037, 9.36, 11.965], [2.164, 1.002, 8.387], [6.356, 4.062, 12.186], [2.068, 5.464, 8.81], [1.519, -0.161, 13.193], [4.566, 0.8, 11.304], [3.528, 8.916, 12.295], [8.352, 6.4, 8.04], [6.032, 5.204, 6.924], [10.206, 9.215, 9.181], [9.139, 2.477, 22.735], [1.633, 9.338, 22.117], [9.652, 0.813, 20.686], [9.552, 2.469, 18.805], [8.092, 4.254, 17.076], [1.732, 0.791, 20.587], [3.076, 7.738, 22.565], [9.961, 5.791, 18.629], [7.471, 5.91, 19.282], [8.605, 4.272, 19.133], [9.718, 7.821, 24.38], [5.688, 2.843, 21.534], [1.664, 0.743, 24.042], [2.845, 0.701, 22.379], [5.19, 0.714, 19.032], [4.716, 4.748, 21.484], [5.407, 3.316, 15.018], [3.893, 2.52, 22.531], [8.45, 0.558, 22.531], [0.392, 9.651, 20.454], [-0.091, 7.694, 20.233], [6.574, 3.894, 23.276], [5.714, -0.716, 21.619], [4.476, 0.803, 20.91], [9.53, 6.171, 22.494], [6.976, 6.884, 24.306], [5.701, 5.758, 23.355], [2.055, 6.319, 18.34], [9.644, 9.313, 22.24], [1.268, 2.693, 22.242], [1.745, 7.789, 24.195], [6.549, 1.251, 22.458], [3.937, 0.702, 17.484], [0.39, 6.064, 23.955], [1.487, 5.953, 22.256], [1.84, 9.436, 18.57], [6.054, 6.915, 20.306], [2.116, 4.177, 20.358], [1.656, 4.168, 24.264], [6.472, 7.891, 16.418], [10.04, 4.313, 20.691], [8.862, 0.955, 16.639], [8.508, 0.719, 18.836], [2.616, 7.388, 20.633], [8.484, 4.381, 22.496], [6.824, 8.189, 18.268], [2.042, 0.639, 17.492], [4.836, 8.965, 19.821], [0.956, 5.965, 20.115], [2.787, 4.314, 22.556], [0.276, 2.526, 23.936], [4.043, 2.266, 14.151], [8.146, 7.681, 22.902], [9.66, 0.561, 24.223], [3.34, 7.878, 18.826], [4.681, 6.342, 18.97], [7.533, 3.538, 20.736], [7.143, 9.474, 22.899], [0.708, 2.563, 20.204], [9.68, 4.352, 24.276], [1.079, 0.848, 15.66], [5.16, 7.529, 22.118], [7.149, 6.008, 21.906], [6.984, 0.323, 20.115], [3.706, 5.904, 23.617], [4.072, 9.662, 22.803], [9.508, 9.54, 18.744], [7.63, 8.167, 20.706], [8.716, 7.552, 18.948], [5.293, 2.671, 19.399], [4.333, 8.051, 16.928], [0.452, 9.411, 23.829], [10.004, 3.472, 10.923], [2.779, 9.539, 15.394], [3.775, 4.265, 18.622], [6.665, 1.733, 15.333], [7.29, 9.556, 15.576], [1.715, 2.34, 18.385], [4.772, 6.944, 12.786], [8.71, 8.876, 13.381], [4.84, 0.168, 13.478], [3.047, 3.403, 12.303], [0.688, 6.702, 16.142], [6.753, 6.039, 15.584], [6.703, 0.547, 17.672], [4.412, 3.952, 16.456], [7.058, 0.106, 13.002], [9.046, 2.108, 12.589], [9.526, 2.709, 15.163]]}, "notes_on_the_results": {"known_limit": "Where our DFT code holds a lanthanide's 4f shell in the core, it uses pslibrary's PAW files with an added f projector. That projector was set by agreement with VASP, so a repeat in VASP isn't wholly independent. "}, "run_times": ["melt and quench of 2 cells with the learned potential PET-MAD, 64 runs (161 atoms): 2,069 to 5,123 s each on 4 vCPUs (AMD EPYC, Intel Xeon).", "r²SCAN relaxation in our DFT code, 127 runs (161 atoms): 134 to 1,292 s each on 16 vCPUs (AMD EPYC, Intel Xeon).", "HSE06 single point in our DFT code, 4 runs (161 atoms): 418 to 782 s each on 16 vCPUs (AMD EPYC, Intel Xeon)."]}